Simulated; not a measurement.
{"formula": "Rh3Zn", "space_group": "Cmmm", "property": "Bader charges", "method": {"name": "r²SCAN, with Bader's analysis of the density", "program": "our DFT code", "known_error": "In our tests on over 100 crystals, our DFT code's and VASP's mean charges of an element differed by 0.01 e in the median, and by about 0.3 e at most, in perchlorates, where our DFT code's match a calculation with all the electrons."}, "notes": ["Sites are numbered by element in the order of the structure's list, and are given only where an element's atoms differ by 0.05 e or more.", "A Bader charge is not an oxidation state: in a salt it's usually smaller, and in an alloy it also counts how the atoms share the space.", "Our own script averages the atoms' charges, and gives any maximum of the density on a bond between two like atoms of a non-metal or metalloid to those atoms.", "Electrons between the atoms, as in an electride, count as an atom's unless the density has a maximum there."], "structure": {"cell": {"a": 5.331, "b": 7.583, "c": 2.697}, "sites": [["Rh", "2a", 0, 0, 0], ["Rh", "4f", 0.25, 0.25, 0.5], ["Zn", "2b", 0.5, 0, 0]], "relaxed_in": "r²SCAN", "starting_structure": "a calculated one from the Alexandria database"}, "values": {"mean_charges_e": {"Rh": -0.18, "Zn": 0.53}, "charges_of_unlike_sites_e": {"Rh1": -0.13, "Rh2": -0.2}, "mean_basin_volumes_Å3": {"Rh": 14.7, "Zn": 10.5}}, "ground_state": {"method": "r²SCAN", "program": "our DFT code", "energy_above_hull_meV_per_atom": 57, "magnetic_order": "none"}, "notes_on_the_results": {"notes": ["The remaining notes are on the crystal's structure and ground state.", "Another structure of this formula, one from the Materials Project in space group I4/mmm, lies 41 meV per atom below the crystal."]}, "run_times": {"this_property": ["Our DFT code, r²SCAN single point with Bader charges (4 atoms, 3,920 k-points): 43 s on 4 vCPUs (Intel Xeon)."]}}